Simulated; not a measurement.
{"material": "A free film of polar orthorhombic (Pca2₁) Hf0.5Zr0.5O2 with (100) faces, 6 layers of cations thick, in a 1×2 cell, at its crystal's own lattice, bare, doped with 1 × (1 Ca for Hf and 1 O vacancy) in the cell", "series": ["A free film of polar orthorhombic (Pca2₁) Hf0.5Zr0.5O2 with (100) faces, 6 layers of cations thick, in a 1×2 cell, at its crystal's own lattice, bare, doped with 1 × (a dopant's neutral group) in the cell. What changes is the dopant.", "A free film of Hf0.5Zr0.5O2, 6 layers of cations thick, with 4 in each, at its crystal's own lattice, doped with 1 × (1 Ca for Hf and 1 O vacancy) in the cell. What changes is the phase and its face.", "A free film of a compound in the phase polar orthorhombic (Pca2₁) with (100) faces, 6 layers of cations thick, in a 1×2 cell, at its crystal's own lattice, bare, doped with 1 × (1 Ca for the host's cation and 1 O vacancy) in the cell. What changes is the compound."], "method": "Plane-wave PAW DFT in VASP 6.6.1, with static nuclei and a 600 eV cutoff, on a neutral periodic film of Zr12Hf11CaO47 with 14 Å of vacuum and a dipole correction. It was cut from the crystal's r²SCAN+rVV10 structure (indexed on a cell of 5.248, 5.039 and 5.061 Å at 90.0°, 90.2° and 90.0°), with a face of 5.039 × 10.123 Å at 90.0°. Hf and Zr fill alternate planes, which cross the film. Energies are on a 2×1 k-mesh that is shifted off Γ. Levels are on a 2×1 one with Γ, which can miss a band's edge, and so are HSE06's energies, as differences from r²SCAN+rVV10's. One-shot HSE06 is HSE06's energy and levels on r²SCAN+rVV10's orbitals, without self-consistency. There is no vibrational energy, substrate or electrode. The cell has 24 cation sites, 4 in each layer, so the dopants aren't dilute. At each depth the learned potential PET-MAD, with an electrostatic term of ours, searched their sites and surroundings, from the undoped film's r²SCAN+rVV10 structure. The dopants stay in the named layers of cations, or for an anion beside them, and anything that only balances their charge may lie about a layer further. The middle is only 2 layers under a face's, so it isn't the bulk. It is both central layers, which dopants may share, so the sign of the vacuum's step there can depend on which the search took. A dopant may also take a Zr's place, and that Zr then takes a nearby Hf's in its layer. r²SCAN+rVV10 relaxed the lowest few, with every atom free and steps from PET-MAD, and the other functionals' values are single points on the lowest that keeps the phase, or failing that the lowest. For the solution energy the undoped film takes up 1 cation of rock-salt CaO and gives off 1 cation of monoclinic HfO2. By our own mark, a doped film keeps its phase if the bonds of the half of its cations that lie furthest from the dopants are, as vectors, within 0.16 Å of the undoped film's on average.", "known_errors": ["r²SCAN+rVV10's segregation energies, against 4 estimated from annealed surfaces (Y in ZrO2 and Al2O3, Ca in MgO and Mg in Al2O3): 143% off on average (our mark is 50%), and 3 are too large in size; 4 of 4 have the right sign. This missed our marks. Their trends across dopants, and the solution energies, are unchecked.", "The crystals' ionisation energies in HSE06, one-shot or self-consistent, against 9 from photoemission on oxides and GaN: 7% off on average (our mark is 10%), and 3 are too large in size; the changes between them are 71% off (mark 50%), and 24 of 27 go the right way. This missed our marks.", "A search with twice the effort, from another seed, found a lower form, by over 0.05 eV a cell, in 3 of 35 of the dopants' depths that keep their phase. The largest gain was 1.05 eV a cell, or 70% of their mean solution energy.", "In PBEsol, Quantum ESPRESSO's energies for each area differ from VASP's by 1.1% on average, in 82 of our bare films.", "On average over the 306 of our bare Hf0.5Zr0.5O2 films that had both, one-shot HSE06 differs from self-consistent HSE06 by 0.2% in the energy for each area, +0.05 eV (+0.6%) in the ionisation energy and +0.13 eV (+2.4%) in the gap.", "A dopant's own empty level may be further off. One-shot gaps are wider than self-consistent ones by 10% in TiO2, 32% in CeO2, and within 5% of them in our other compounds that had both.", "A doped film often has several nearly tied forms, and which is lowest can change the vacuum's step by 1 eV, or as much as its whole size."], "doubts": ["Some of these results are doubtful; see the notes after them."], "thickness_at_the_crystal's_density_nm": 1.57, "segregation_energy_eV_per_Ca": {"about": "The film's energy with the dopants there, over that with them in its middle.", "in the top layer": {"r²SCAN+rVV10": -1.489, "r²SCAN": -1.308, "PBEsol": -1.316, "LDA": -1.532, "one-shot HSE06": -1.24, "methods_agree_on_the_sign": "yes"}, "in the second layer": {"r²SCAN+rVV10": -0.638, "r²SCAN": -0.522, "PBEsol": -0.642, "LDA": -0.776, "one-shot HSE06": -0.559, "methods_agree_on_the_sign": "yes"}}, "about_the_edges": "Against the vacuum beside each face. The film's own edges are its last filled and first empty levels, wherever in the film they lie.", "the_undoped_film's_own_edges_eV": {"r²SCAN+rVV10": {"top": {"ionisation_energy": 7.39, "electron_affinity": 3.5}, "bottom": {"ionisation_energy": 7.58, "electron_affinity": 3.69}, "gap": 3.89}, "one-shot HSE06": {"top": {"ionisation_energy": 8.16, "electron_affinity": 3.04}, "bottom": {"ionisation_energy": 8.35, "electron_affinity": 3.23}, "gap": 5.12}}, "about_the_sites": "Coordinations are Hoppe's effective ones, with their weighted bond lengths, and charges are Bader's. A vacancy's place is the undoped film's O site that is left over when the others are paired with the doped film's anions. Those often move so that two or more sites share the vacancy, and another of them, a few Å away, could then as well have been given.", "with_the_dopants": {"in the top layer": {"search": "PET-MAD relaxed 671 starts, of which 81 left the phase, and r²SCAN+rVV10 relaxed 3. Of PET-MAD's starts, 7 came from the forms that like dopants or hosts take. The others ended +0.02 and +0.04 eV from this one.", "r²SCAN+rVV10_change_in_the_bonds_far_from_them_A": 0.02, "that_change_in_each_layer_from_the_top_A": [0.77, 0.38, 0.12, 0.04, 0.02, 0.01], "solution_energy_eV_per_Ca": {"r²SCAN+rVV10": -0.182, "r²SCAN": -0.118, "PBEsol": -0.276, "LDA": -0.469, "one-shot HSE06": -0.162, "methods_agree_on_the_sign": "yes"}, "change_from_the_undoped_film_in_the_top's_vacuum_over_the_bottom's_eV": {"r²SCAN+rVV10": -0.68, "r²SCAN": -0.68, "PBEsol": -0.67, "LDA": -0.67}, "the_film's_own_edges_eV": {"r²SCAN+rVV10": {"top": {"ionisation_energy": 6.71, "electron_affinity": 2.57}, "bottom": {"ionisation_energy": 7.59, "electron_affinity": 3.44}, "gap": 4.14}, "one-shot HSE06": {"top": {"ionisation_energy": 7.48, "electron_affinity": 2.26}, "bottom": {"ionisation_energy": 8.36, "electron_affinity": 3.13}, "gap": 5.23}}, "r²SCAN+rVV10_sites": [{"what": "Ca", "depth_under_the_top_layer_A": -0.39, "coordination": 3.9, "bond_A": 2.276, "bader_charge_e": 1.61}, {"what": "O vacancy", "depth_under_the_top_layer_A": -1.11, "distances_to_those_before_A": [2.44]}]}, "in the second layer": {"search": "PET-MAD relaxed 712 starts, of which 146 left the phase, and r²SCAN+rVV10 relaxed 3. Of PET-MAD's starts, 11 came from the forms that like dopants or hosts take. The others ended +0.38 and +0.38 eV from this one.", "r²SCAN+rVV10_change_in_the_bonds_far_from_them_A": 0.03, "that_change_in_each_layer_from_the_top_A": [0.58, 0.42, 0.18, 0.03, 0.02, 0.01], "solution_energy_eV_per_Ca": {"r²SCAN+rVV10": 0.669, "r²SCAN": 0.668, "PBEsol": 0.398, "LDA": 0.287, "one-shot HSE06": 0.52, "methods_agree_on_the_sign": "yes"}, "change_from_the_undoped_film_in_the_top's_vacuum_over_the_bottom's_eV": {"r²SCAN+rVV10": -0.11, "r²SCAN": -0.11, "PBEsol": -0.13, "LDA": -0.12}, "the_film's_own_edges_eV": {"r²SCAN+rVV10": {"top": {"ionisation_energy": 7.28, "electron_affinity": 3.13}, "bottom": {"ionisation_energy": 7.59, "electron_affinity": 3.43}, "gap": 4.16}, "one-shot HSE06": {"top": {"ionisation_energy": 8.05, "electron_affinity": 2.67}, "bottom": {"ionisation_energy": 8.36, "electron_affinity": 2.97}, "gap": 5.38}}, "r²SCAN+rVV10_sites": [{"what": "Ca", "depth_under_the_top_layer_A": 2.34, "coordination": 6.4, "bond_A": 2.341, "bader_charge_e": 1.59}, {"what": "O vacancy", "depth_under_the_top_layer_A": -1.17, "distances_to_those_before_A": [3.79]}]}, "in the middle": {"search": "PET-MAD relaxed 674 starts, of which 321 left the phase, and r²SCAN+rVV10 relaxed 5. Of PET-MAD's starts, 9 came from the forms that like dopants or hosts take. The others ended -0.23 (out of the phase), -0.19 (out of the phase), -0.09 (out of the phase) and +0.03 (out of the phase) eV from this one.", "r²SCAN+rVV10_change_in_the_bonds_far_from_them_A": 0.09, "that_change_in_each_layer_from_the_top_A": [0.02, 0.04, 0.1, 0.35, 0.37, 0.31], "solution_energy_eV_per_Ca": {"r²SCAN+rVV10": 1.307, "r²SCAN": 1.19, "PBEsol": 1.039, "LDA": 1.063, "one-shot HSE06": 1.078, "methods_agree_on_the_sign": "yes"}, "change_from_the_undoped_film_in_the_top's_vacuum_over_the_bottom's_eV": {"r²SCAN+rVV10": 0.22, "r²SCAN": 0.22, "PBEsol": 0.2, "LDA": 0.19}, "the_film's_own_edges_eV": {"r²SCAN+rVV10": {"top": {"ionisation_energy": 7.56, "electron_affinity": 3.48}, "bottom": {"ionisation_energy": 7.54, "electron_affinity": 3.46}, "gap": 4.07}, "one-shot HSE06": {"top": {"ionisation_energy": 8.33, "electron_affinity": 3.02}, "bottom": {"ionisation_energy": 8.31, "electron_affinity": 3.0}, "gap": 5.31}}, "r²SCAN+rVV10_sites": [{"what": "Ca", "depth_under_the_top_layer_A": 7.98, "coordination": 6.1, "bond_A": 2.28, "bader_charge_e": 1.58}, {"what": "O vacancy", "depth_under_the_top_layer_A": 9.07, "distances_to_those_before_A": [2.26]}]}}, "r²SCAN+rVV10_structure_with_the_dopants_in_the_top_layer": {"cell_A": [[5.039, 0.0, 0.0], [0.0, 10.123, 0.0], [0.0, 0.0, 29.2]], "fractional_positions": {"O": "0.9800 0.2540 0.7608; 0.2139 0.7625 0.7597; 0.6329 0.5487 0.7537; 0.8984 0.0117 0.7032; 0.1120 0.4698 0.6997; 0.5033 0.2513 0.6945; 0.5453 0.7519 0.6769; 0.4065 0.0049 0.6764; 0.0378 0.7292 0.6704; 0.5853 0.4915 0.6661; 0.9989 0.2436 0.6660; 0.0195 0.0171 0.6097; 0.0672 0.5221 0.6081; 0.5346 0.2375 0.6009; 0.4909 0.7411 0.5906; 0.5125 0.9882 0.5880; 0.5318 0.4912 0.5815; 0.9968 0.7599 0.5779; 0.0587 0.2812 0.5743; 0.9309 0.0341 0.5207; 0.9308 0.5289 0.5182; 0.4578 0.2332 0.5086; 0.4480 0.7363 0.5045; 0.4542 0.9863 0.4963; 0.4556 0.4866 0.4943; 0.9269 0.7817 0.4827; 0.9284 0.2801 0.4815; 0.0414 0.0333 0.4298; 0.0427 0.5332 0.4285; 0.5177 0.2363 0.4179; 0.5218 0.7369 0.4163; 0.5155 0.9876 0.4043; 0.5165 0.4878 0.4034; 0.0470 0.7806 0.3911; 0.0465 0.2809 0.3909; 0.9406 0.0277 0.3383; 0.9421 0.5269 0.3374; 0.4683 0.2359 0.3291; 0.4677 0.7364 0.3282; 0.4652 0.9868 0.3093; 0.4659 0.4871 0.3087; 0.9470 0.7693 0.3007; 0.9462 0.2696 0.3005; 0.9840 0.0011 0.2450; 0.9846 0.5014 0.2443; 0.4794 0.2330 0.2397; 0.4809 0.7338 0.2392", "Ca": "0.8152 0.8191 0.7372", "Zr": "0.7781 0.3892 0.7232; 0.1784 0.1418 0.7175; 0.2867 0.3744 0.6354; 0.2578 0.8620 0.6340; 0.7343 0.3558 0.5422; 0.7156 0.8638 0.5401; 0.2493 0.3610 0.4509; 0.2508 0.8606 0.4503; 0.7270 0.8625 0.3602; 0.7288 0.3628 0.3602; 0.2423 0.8624 0.2702; 0.2408 0.3628 0.2701", "Hf": "0.3286 0.6303 0.7176; 0.7121 0.1012 0.6452; 0.7600 0.6370 0.6288; 0.2469 0.1128 0.5544; 0.2536 0.6060 0.5488; 0.7197 0.1108 0.4617; 0.7214 0.6103 0.4604; 0.2497 0.1131 0.3705; 0.2509 0.6128 0.3696; 0.7266 0.1175 0.2778; 0.7274 0.6177 0.2772"}}, "notes_on_the_results": {"doubts": ["PET-MAD hasn't shown that the film with the dopants in the second layer returns to its phase with the host's own atoms put back, so its values may include a lasting rearrangement of the host.", "The film with the dopants in the middle is only metastable. Another, in which the bonds far from them change by 0.24 Å, lies 0.23 eV a cell lower in r²SCAN+rVV10. No barrier towards the lower film was calculated, so this one may only rest on a shoulder on the way there.", "With the dopants in the middle, a lower form only narrowly fails our mark for keeping the phase, so the values that count from there shouldn't be compared with like films'.", "With the dopants in the second layer, the O vacancy has ended at or partly at the top face, so the values there include its own segregation.", "With the dopants in the middle, the bonds of a face's layer change by 0.31 Å, though the film passes our mark, so the values that count from it include that rearrangement.", "The undoped film may have such a lower form too, whether or not its own record has found one, so this doesn't show that the dopants cause it."]}, "run_times": ["a crystal's r²SCAN+rVV10 relaxation in VASP, with steps from PET-MAD, 2 runs (12 atoms): 281 to 473 s each on 16 vCPUs (AMD EPYC, Intel Xeon).", "a search of the faces with the learned potential PET-MAD, 4 runs (36 to 72 atoms): 195 to 496 s each on 16 vCPUs (AMD EPYC, Intel Xeon).", "a film's r²SCAN+rVV10 relaxation in VASP, with steps from PET-MAD, 15 runs (36 to 72 atoms): 684 to 1,269 s each on 16 vCPUs (AMD EPYC, Intel Xeon).", "a search of the dopants' sites with the learned potential PET-MAD, 12 runs (71 atoms): 276 to 1,282 s each on 32 vCPUs (AMD EPYC, Intel Xeon).", "a search of the dopants' sites with the learned potential PET-MAD, 6 runs (71 atoms): 28 to 176 s each on 8 vCPUs (AMD EPYC, Intel Xeon).", "a film's single points in VASP, in r²SCAN+rVV10, r²SCAN, PBEsol and the LDA, with Bader's charges by critic2, 4 runs (71 to 72 atoms): 1,575 to 1,834 s each on 16 vCPUs (AMD EPYC).", "a film's one-shot HSE06 single point in VASP, after one in r²SCAN+rVV10, 4 runs (71 to 72 atoms): 880 to 1,069 s each on 16 vCPUs (AMD EPYC).", "a crystal's single points in VASP, in r²SCAN+rVV10, r²SCAN, PBEsol and the LDA, with Bader's charges by critic2, 2 runs (2 to 24 atoms): 56 to 302 s each on 8 vCPUs (AMD EPYC).", "a crystal's one-shot HSE06 single point in VASP, after one in r²SCAN+rVV10 (24 atoms): 170 s on 16 vCPUs (AMD EPYC).", "a crystal's r²SCAN+rVV10 relaxation in VASP, with steps from PET-MAD (2 atoms): 96 s on 8 vCPUs (AMD EPYC).", "a crystal's one-shot HSE06 single point in VASP, after one in r²SCAN+rVV10, 2 runs (2 to 12 atoms): 34 to 135 s each on 8 vCPUs (AMD EPYC).", "a crystal's single points in VASP, in r²SCAN+rVV10, r²SCAN, PBEsol and the LDA, with Bader's charges by critic2 (12 atoms): 176 s on 16 vCPUs (AMD EPYC)."]}